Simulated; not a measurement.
{"formula": "LaY3Se6", "space_group": "P2_1/m", "property": "relaxed structure and formation energy", "method": {"name": "r²SCAN+rVV10", "program": "dft"}, "notes": ["A learned potential took the relaxation's first steps, and DFT finished it. No distortion of lower symmetry was looked for, except any that an order of spins or orbitals brings, so the crystal may be unstable against one.", "The hull is built from a list of measured and predicted phases of these elements, in the same method. Most of those were relaxed by a learned potential and then loosely by DFT, which in a few left the potential's cell as it was.", "In our tests the cohesive energies of 22 transition metals missed by 0.4 eV per atom on average, and a compound carries its elements' errors in proportion.", "A label such as Y1 counts that element's sites, in the structure's order.", "The formation energy is relative to double hcp La, hcp Y (ferromagnetic in r²SCAN+rVV10, unlike the real metal; the moments lower that metal by about 40 meV per Y atom) and trigonal Se.", "Our list of phases has no other structure of this formula, so none was compared."], "caution": "Some of these results are doubtful; see the notes after them.", "values": {"formation_energy_eV_per_atom": -2.25, "energy_above_hull_meV_per_atom": 0, "cohesive_energy_eV_per_atom": 5.6, "band_gap_eV": 1.05, "gap_is_direct": true, "least_direct_gap_eV": 1.05, "density_g_per_cm3": 5.42, "volume_Å3_per_atom": 26.95, "magnetic_order": "none", "dimensions_of_bonding": 3, "is_polar": false, "nearest_neighbours_Å": {"Y–Se": 2.77, "La–Se": 3.05}, "neighbours": {"La": "8 Se at 3.05 to 3.18 Å", "Y1 and Y2": "6 Se at 2.77 to 2.90 Å [YSe₆ octahedron, angles 84 to 99°]", "Y3": "7 Se at 2.82 to 3.04 Å", "Se1": "2 Y at 3.04 Å and 3 La (2 at 3.05 and 1 at 3.11 Å)", "Se2 and Se3": "4 Y at 2.79 to 3.03 Å", "Se4": "3 Y (2 at 2.89 and 1 at 2.98 Å) and 2 La at 3.18 Å", "Se5": "3 Y (2 at 2.77 and 1 at 2.84 Å) and 1 La at 3.13 Å", "Se6": "3 Y (1 at 2.85 and 2 at 2.90 Å) and 2 La at 3.18 Å"}, "lowest_mixture_of_other_formulas": [{"formula": "Y2Se3", "space_group": "Fddd", "share_of_atoms": 0.5, "formation_energy_eV_per_atom": -2.192, "structure_is_from": "the Materials Project"}, {"formula": "LaYSe3", "space_group": "Pnma", "share_of_atoms": 0.5, "formation_energy_eV_per_atom": -2.286, "structure_is_from": "Alexandria"}], "energy_above_that_mixture_meV_per_atom": -11}, "structure": {"cell": {"a": 11.585, "b": 4.147, "c": 11.878, "beta": 109.15}, "sites": [["La", "2e", 0.0496, 0.25, 0.196], ["Y", "2e", 0.1597, 0.25, 0.5868], ["Y", "2e", 0.4422, 0.25, 0.3339], ["Y", "2e", 0.6799, 0.25, 1], ["Se", "2e", 0.1195, 0.25, 0.9646], ["Se", "2e", 0.3917, 0.25, 0.5567], ["Se", "2e", 0.4813, 0.25, 0.1141], ["Se", "2e", 0.7342, 0.25, 0.7712], ["Se", "2e", 0.8024, 0.25, 0.2501], ["Se", "2e", 0.9163, 0.25, 0.5931]], "relaxed_in": "r²SCAN+rVV10", "before_relaxation": {"source": "a calculated one from the Alexandria database", "space_group": "P2_1/m", "cell": {"a": 11.668, "b": 4.177, "c": 11.954, "beta": 109.11}, "sites": [["La", "2e", 0.0487, 0.25, 0.1953], ["Y", "2e", 0.1589, 0.25, 0.5865], ["Y", "2e", 0.4412, 0.25, 0.3339], ["Y", "2e", 0.6803, 0.25, 0.9996], ["Se", "2e", 0.1187, 0.25, 0.9645], ["Se", "2e", 0.3925, 0.25, 0.5577], ["Se", "2e", 0.4806, 0.25, 0.1136], ["Se", "2e", 0.7357, 0.25, 0.7718], ["Se", "2e", 0.8031, 0.25, 0.2499], ["Se", "2e", 0.9161, 0.25, 0.5937]]}}, "notes_on_the_results": {"notes": ["Through its 8 Se, La shares faces with 2 La and 1 Y, edges with 2 La and 6 Y, and corners with 6 Y. Through its 6 Se, Y1 shares edges with 3 La and 4 Y, and corners with 2 La and 5 Y (Y–Se–Y 118 to 130°). Through its 6 Se, Y2 shares edges with 1 La and 6 Y, and corners with 2 La and 4 Y (Y–Se–Y 118 to 143°). Through its 7 Se, Y3 shares a face with 1 La, edges with 2 La and 6 Y, and corners with 2 La and 3 Y.", "The relaxed crystal is itself among the listed phases, one built by analogy with a form of LaY₃S₆.", "No moments survive from a start with parallel spins.", "The band gap is direct, at Γ.", "At its size, the gap in r²SCAN+rVV10 is typically 20 to 40% too narrow, by our tests, and can be under half the real one."], "on_the_method": {"known_error": "On compounds with a large volume per atom in our tests, it missed measured formation enthalpies by 0.06 eV per atom and volumes by 1.7% on average. Its competing phases and elements may have used any of our builds. Put on one zero, their energies agreed within 0.13 meV per atom in nine of ten, but about one magnetic run in fifty ended in another state."}}, "run_times": {"relaxation_and_ground_state": ["The learned potential PET-MAD, first guess at the structure, which DFT may not use (20 atoms): 12 s on 4 vCPUs (AMD EPYC).", "r²SCAN+rVV10 single point, 2 runs (20 atoms): 10 s (18 k-points, spin-polarised) and 18 s (84 k-points) on 16 vCPUs (AMD EPYC).", "r²SCAN+rVV10 relaxation (20 atoms, 18 k-points, 7 steps): 13 s on 16 vCPUs (AMD EPYC).", "r²SCAN+rVV10 single point with band energies (20 atoms, 18 k-points, bands at 66 k-points): 17 s on 16 vCPUs (AMD EPYC).", "r²SCAN+rVV10 single point with band energies (20 atoms, 18 k-points, bands at 5 k-points): 18 s on 4 vCPUs (AMD EPYC).", "Together these used 17 vCPU-minutes."]}}